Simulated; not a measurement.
{"formula": "Nb9O21(PO4)", "space_group": "I-4", "property": "point defect", "of": {"defect": "C on O's site", "site": ["O", "8g", 0.053, 0.116, -0.0023]}, "method": {"name": "r²SCAN supercell at one k-point, searched from several starting structures in PBEsol, relaxed in VASP, given its energies by single points in our DFT code, corrected for its size, and set against HSE06's band edges", "program": "VASP 6.6.1 for the supercells' structures, with our DFT code for their energies, our DFT code for the band edges and the permittivity, and pydefect 0.10.1 for the correction", "known_error": "Twenty-four acceptors' levels were 0.26 eV from measured ones on average, and mostly too deep; formation energies were 0.5 eV off for Schottky and Frenkel pairs, nearly all in halides, and a like calculation of neutral oxygen vacancies was 0.8 eV off. All those tests but the oxygen vacancies' had VASP's energies for the supercells, and not our DFT code's. The cells weren't relaxed again in our DFT code, which would usually change the energies only slightly. A capture's relaxation and emission peak are more sensitive to that."}, "notes": ["No charge more positive than +4 was calculated, though it may reach one, so a level may be missing, and the formation energy too high. Only the nearest neighbours are listed, so longer bonds may be left out. In such a compound of Nb, HSE06's gap may be too wide as well as too narrow, and the levels' depths err with it. The edges' error also passes into the formation energies of charged states, and of those with a shallow or localised carrier.", "The remaining notes are on the crystal's structure and ground state.", "The gap in r²SCAN is typically 20 to 30% too narrow, by our tests."], "caution": "Some of these results are doubtful; see the notes after them.", "values": {"host_band_gap_eV": 3.69, "stable_charges": null, "transition_levels": [{"charges": "+4/+2", "above_valence_band_eV": null, "below_conduction_band_eV": null}, {"charges": "+2/+1", "above_valence_band_eV": null, "below_conduction_band_eV": null}, {"charges": "+1/0", "above_valence_band_eV": null, "below_conduction_band_eV": null}, {"charges": "0/-2", "above_valence_band_eV": null, "below_conduction_band_eV": null}], "formation_energy_with_fermi_level_at_valence_band_top_eV": {"+4": -8.58, "+3": null, "+2": -2.47, "+1": 0.61, "0": null, "-1": 7.62, "-2": 10.28}, "formation_energy_with_fermi_level_in_mid_gap_eV": null, "growth_for_these_energies": {"favours_the_defect": "most", "chemical_potentials_from_elements_at_0_K_eV": {"C": 0.0, "O": -3.36}, "in_equilibrium_with": ["elemental C", "solid Nb₁₂O₂₉ from the Materials Project", "solid NbP from the Materials Project"]}, "unpaired_electrons": {"+4": 0, "+2": 0, "+1": 1, "-2": 0}}, "structure": {"cell": {"a": 15.671, "c": 3.823}, "sites": [["Nb", "2a", 0, 0, 0], ["Nb", "8g", 0.1093, 0.2181, -0.0068], ["Nb", "8g", 0.1131, 0.6709, -0.0036], ["P", "2c", 0, 0.5, 0.25], ["O", "2b", 0, 0, 0.5], ["O", "8g", 0.0106, 0.7198, -0.0097], ["O", "8g", 0.0508, 0.4352, 0.469], ["O", "8g", 0.053, 0.116, -0.0023], ["O", "8g", 0.1128, 0.252, 0.4912], ["O", "8g", 0.1554, 0.3553, -0.0095], ["O", "8g", 0.1753, 0.7799, 0.0175]], "relaxed_in": "r²SCAN", "starting_structure": "a measured one from the Crystallography Open Database"}, "ground_state": {"method": "r²SCAN", "program": "our DFT code", "energy_above_hull_meV_per_atom": 0, "magnetic_order": "none"}, "notes_on_the_results": {"notes": ["By its imaginary polar vibration the perfect crystal would distort at 0 K, and these numbers are for the undistorted form.", "Charges from +4 to −2 were calculated, in a supercell of 105 atoms whose images lie 11.5 Å apart. There, at one mean-value k-point, away from Γ, VASP relaxed 24 defect structures with PBEsol, and then, with r²SCAN, the best at each charge that the defect held. A relaxation stops, often at its first step in the second functional, once it is predicted to gain under 4 meV more in the first or 8 meV in the second, and that gain is counted. One that runs out of steps may have up to 50 meV left. The size correction (after Kumagai and Oba) uses a static permittivity taken as 49 to over 200 by axis. In our DFT code's perturbation theory with r²SCAN a polar vibration is imaginary, at 150i cm⁻¹, so the crystal has no static permittivity of its own, and that vibration is taken as real and very soft. Of three sites it is on the one that is lowest at a charge of −2, by 0.08 and 0.28 eV in PBEsol. Its other charges were started only there, and on another site its levels may differ. Of the seven sites that O has, only three were calculated.", "Aligned by the mean electrostatic potential, HSE06's valence-band top lies 0.72 eV below r²SCAN's, and its conduction-band bottom 0.31 eV above r²SCAN's, whose gap is 2.65 eV with the supercell's settings. Unless it is said below, a deep level stays put while those edges move, so its depth changes by that edge's shift.", "The formation energies and levels are from single points in our DFT code with r²SCAN, at the same k-point, on the structures that VASP relaxed: the perfect cell's and the defect's at charges of +4, +3, +2, +1, 0, −1 and −2. The elements' energies are our DFT code's too, as the chemical potentials are. The structures, the spins, the orbitals that decide which states count and the relaxation that follows a capture are VASP's. So are r²SCAN's own gap and band edges above, and the energy by which the perfect crystal traps a carrier, which therefore compares only roughly with the energies here.", "The level (0/−2) isn't given: a further electron may well be held like the one before it, but this method can't show how deeply. Whatever that state's energy, the charges +1 and −1 cross 3.50 eV above the valence-band top and 0.18 eV below the conduction-band bottom, so the donor level is at least that deep. The charge of −2 may not be stable at all, since the state at a charge of 0 may lie lower.", "At a charge of −2, it has 2 Nb at 1.84 to 1.90 Å, where O had 2 Nb at 1.83 to 2.00 Å, and lies 0.4 Å off the site. At a charge of +1, with one unpaired electron and 56% of the atoms' spin on one C and one Nb, it has 1 O at 1.28 Å, where O had 2 Nb at 1.83 to 2.00 Å (of which 2 Nb are now 2.07 to 2.22 Å away), and lies 0.9 Å off the site, and one O atom has moved 0.9 Å towards the defect's site. At a charge of +2, it has 1 O at 1.24 Å, where O had 2 Nb at 1.83 to 2.00 Å (of which 2 Nb are now 2.22 Å away), and lies 0.9 Å off the site, and one O atom has moved 0.9 Å towards the defect's site. At a charge of +4, it has 2 O at 1.29 Å, where O had 2 Nb at 1.83 to 2.00 Å (of which 2 Nb are now 2.29 to 2.84 Å away), and lies 1.3 Å off the site, and one O atom has moved 1.1 Å towards the defect's site.", "At a charge of 0 it or the atoms near it can rearrange, but the best such structure that was found misses being stable by 0.51 eV where it comes nearest: it has 1 O at 1.35 Å and 1 Nb at 2.04 Å, where O had 2 Nb at 1.83 to 2.00 Å (of which 1 Nb is now 2.05 Å away), and lies 0.9 Å off the site, and one O atom has moved 0.7 Å towards the defect's site.", "Not every starting structure settled in the search for a distortion that traps an electron at a charge of +2, so a lower state at a charge of +1 may have been missed.", "These further numbers aren't settled. By r²SCAN's own states, at +4, +3, +2, +1, 0, −1 and −2, (+1/−2) lies 0.46 eV below the conduction-band bottom, and (+1/0) lies 0.04 eV inside the conduction band. At a charge of +1 the search for a trapped electron found one that is bound, but its level reached the gap's other edge, where this method can't follow it.", "There is only a bound on the energy at a charge of 0, so the levels on either side aren't settled.", "These numbers aren't settled, and are only for information. With the Fermi level at the valence-band top, the formation energy came out at 4.30 eV or less at a charge of 0. A bound isn't a run's energy, but that of the next charge with a weakly bound carrier added. Counted from the valence-band top, the runs put the level (+1/−2) at 3.22 eV.", "O₂ is taken as no richer than at 1000 K and 1 bar, and all else is at 0 K. With the Fermi level near enough to the valence-band top its energy is below zero, so it would form until it had pushed the Fermi level back.", "Another form of this crystal is 1 meV per atom lower, so this one may be unstable to a distortion that this supercell can't hold.", "At some charges this defect may be lower with a carrier that traps itself beside it, since such a trap wasn't sought at every charge. So the values that this is likeliest to change aren't given, and the others are for the structures that were found.", "With two or more holes, this defect may have a lower structure than the search found, since the atoms around it can then bond or move in more ways than were tried. So the values that this is likeliest to change aren't given, and the others are for the structures that were found."]}, "run_times": {"this_property": ["Our DFT code, r²SCAN single point (35 atoms, 24 k-points): 21 s on 4 vCPUs (AMD EPYC).", "Our DFT code, HSE06 single point with band energies (35 atoms, 24 k-points, bands at 4 k-points): 5.2 min on 16 vCPUs (AMD EPYC).", "Our DFT code, r²SCAN single point with band energies (35 atoms, 40 k-points, bands at 4 k-points): 15 s on 16 vCPUs (AMD EPYC).", "Our DFT code, r²SCAN DFPT Γ-point phonons, permittivity and Born charges with their ground state (35 atoms, 40 k-points, further k-points of its own for the field's response): 3.6 min on 16 vCPUs (AMD EPYC).", "pydefect, finite-size charge corrections, 35 runs: 2 to 7 s each on 4 vCPUs (AMD EPYC), summing to 1.9 min.", "Our DFT code, r²SCAN single point, 8 runs (105 atoms, 1 k-point): from 57 s (charged cell) to 1.9 min (spin-polarised, charged cell) on 4 vCPUs (Intel Xeon), summing to 11 min.", "Its runs, timed or not, include those on the perfect crystal, and any on an element, but not those behind its hull of competing phases."]}}